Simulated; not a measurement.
{"formula": "RbGeSbO5", "space_group": "Pna2_1", "property": "refractive index and optical absorption", "method": {"name": "r²SCAN by independent particles, moved to HSE06's gap, without excitons, local fields, phonons or spin–orbit coupling", "program": "dft", "known_error": "In our tests on 54 crystals with direct gaps over 1.2 eV, it missed the refractive index measured below the gap by 3% on average, while Abbe numbers were about a quarter too high, and absorption near the edge was often only half the measured."}, "notes": ["If p, d or f levels of Sb form a band edge, spin–orbit coupling mixes them, which can brighten a weak or forbidden transition, though not one that parity forbids, and can shrink the spread between polarisations.", "The remaining notes are on the crystal's structure and ground state.", "The gap in r²SCAN is typically 20 to 30% too narrow, by our tests."], "structure": {"cell": {"a": 13.428, "b": 6.727, "c": 10.818}, "sites": [["Rb", "4a", 0.1102, 0.1962, 0], ["Rb", "4a", 0.1139, 0.7774, 0.2443], ["Ge", "4a", 0.0006, 0.3198, 0.3159], ["Ge", "4a", 0.1807, 0.0087, 0.5648], ["Sb", "4a", 0.119, 0.5053, 0.5638], ["Sb", "4a", 0.2465, 0.7556, 0.817], ["O", "4a", 0.0084, 0.5394, 0.6803], ["O", "4a", 0.014, 0.4918, 0.4351], ["O", "4a", 0.103, 0.8346, 0.8353], ["O", "4a", 0.1045, 0.213, 0.5971], ["O", "4a", 0.1095, 0.8001, 0.5258], ["O", "4a", 0.109, 0.1772, 0.2994], ["O", "4a", 0.2211, 0.5475, 0.6907], ["O", "4a", 0.2224, 0.4662, 0.4381], ["O", "4a", 0.233, 0.5513, 0.945], ["O", "4a", 0.2372, 0.4567, 0.1869]], "relaxed_in": "r²SCAN", "starting_structure": "a measured one from the Crystallography Open Database"}, "values": {"refractive_index_at_long_wavelengths": 1.72, "electronic_permittivity": 2.97, "refractive_index_at_589_nm": 1.75, "refractive_index_at_589_nm_by_polarisation": {"along a": 1.75, "along b": 1.75, "along c": 1.74}, "birefringence_at_long_wavelengths": 0.008, "birefringence_at_589_nm": 0.007, "abbe_number": 44, "onset_of_direct_absorption_at_1_per_μm_eV": 4.96, "onset_above_band_gap_eV": 0.65, "onset_of_direct_absorption_at_10_per_μm_eV": 5.49, "direct_absorption_at_589_nm_per_μm": 0, "efficiency_of_an_ideal_solar_cell_0.5_μm_thick_by_direct_absorption_percent": 0.0}, "ground_state": {"method": "r²SCAN", "program": "dft", "energy_above_hull_meV_per_atom": 0, "magnetic_order": "none"}, "notes_on_the_results": {"notes": ["Every transition is moved up by 1.10 eV, which makes the least direct gap 4.31 eV, as in HSE06. That is also its band gap.", "The transition across r²SCAN's least direct gap, at Γ, is forbidden or nearly so: its Kane energy 2|p|²/m is under 0.01 eV. The first transition at that point whose mean Kane energy is 1 eV or more lies 0.65 eV higher.", "Direct absorption that is under 1 per μm, but can still matter in a thick piece, begins at the least direct gap of 4.31 eV.", "Some polarisation reaches 1 per μm at 4.94 eV, and at 5.07 eV all of them do, a spread of 0.13 eV. By axis, it is first reached at 4.96 eV along a, 5.07 eV along b and 4.94 eV along c.", "Up to 11 eV, the mean ε₂, smoothed by 0.1 eV, has a peak of 1.5 at 6.4 eV.", "The onsets share the error of HSE06's gap. In our tests on crystals other than halides to which it gave 4 to 6 eV, HSE06 missed 14 measured band gaps by 0.4 eV on average, nearly always too narrow, and 28 edges of absorption by as much, either way."]}, "run_times": {"this_property": ["HSE06 single point with band energies (64 atoms, 8 k-points, bands at 6 k-points): 96 s on 32 vCPUs (AMD EPYC).", "r²SCAN single point with independent-particle optics (64 atoms, 24 k-points, 12-point k-mesh for the optics, 474 bands, k·p interpolation between the k-points): 3.4 min on 16 vCPUs (Intel Xeon).", "r²SCAN single point with independent-particle optics (64 atoms, 24 k-points, 1 k-point for the optics, 103 empty bands): 1.7 min on 16 vCPUs (Intel Xeon).", "Together these used 2.2 vCPU-hours."]}}